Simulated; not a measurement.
{"formula": "K3Re2NCl10", "space_group": "I4/mmm", "property": "orbital make-up of the electronic states", "method": {"name": "r²SCAN+rVV10, with Löwdin's projections of the states", "program": "our DFT code", "known_error": "In our tests on 61 crystals, our DFT code and VASP agreed within 0.05 eV on a centre and 1 point on a share nine times in ten, but another choice of orbitals often changes a share by 10 to 60% of itself, and typically moves a centre by 0.1 eV, or by 0.3 for an early metal's d and 0.7 for a metal's p."}, "notes": ["Our DFT code projects the states on free atoms' orbitals, made orthogonal by Löwdin's method, and our own script averages over energy, so counts and shares are approximate.", "A shell's centre is the mean energy of the middle 80% of its filled states, over all its element's atoms, and its marks are the means around their 10% and 90% points. Its count includes its share of the bonds, so a formally empty shell has one too.", "What a shell has below the lowest energy that is counted, as in the 2s bands of N, O and F, is left out, so its count can be short.", "Energies are from the valence-band top, and states are counted down to −12 eV, or −17 for K 3p. A shell may have gaps between its marks, so its centre is a mean and needn't be a level. Weight in a distant band can pull a mark far out, and the centre too.", "The shares of the highest filled and the lowest empty state are means over any states that are degenerate with them. Those within 0.3 eV can differ, since a flatter band nearby can outweigh that state.", "The rest of the states lies in shells that aren't named, such as most elements' outer s, or in no orbital, as between the atoms. Most metals' empty p shells aren't projected on, so their neighbours' counts and shares take in part of that weight.", "These states are calculated without spin–orbit coupling, which would split Re 5d.", "The remaining notes are on the crystal's structure and ground state.", "Without a U, the gap in r²SCAN+rVV10 of a compound with moments on an open d shell can be several times too narrow.", "With spin–orbit coupling a gap in r²SCAN+rVV10 is usually too narrow, so it needn't be nearer the real one than the gap without.", "The magnetic orders were compared without spin–orbit coupling, which is strong on Re, and can change which is lowest.", "r²SCAN+rVV10 can choose the wrong magnetic order, or give one to a crystal that really has none."], "caution": "The crystal's structure or ground state is in some doubt; see the notes after the results.", "structure": {"cell": {"a": 6.912, "c": 17.307}, "sites": [["K", "2a", 0, 0, 0], ["K", "4d", 0, 0.5, 0.25], ["Re", "4e", 0, 0, 0.3964], ["N", "2b", 0, 0, 0.5], ["Cl", "4e", 0, 0, 0.2546], ["Cl", "16m", 0.2402, 0.2402, 0.3872]], "relaxed_in": "r²SCAN+rVV10", "starting_structure": "a calculated one, made by putting other elements into a structure from the Materials Project or the Crystallography Open Database and relaxing it with the learned potential PET-OMat"}, "values": {"filled_shells": {"K 3p": {"electrons_per_atom": 6.0, "centre_eV": -12.32, "lower_mark_eV": -12.5, "upper_mark_eV": -12.2}, "Re 5d": {"electrons_per_atom": 4.8, "centre_eV": -3.54, "lower_mark_eV": -5.6, "upper_mark_eV": -0.1}, "N 2p": {"electrons_per_atom": 3.6, "centre_eV": -4.55, "lower_mark_eV": -6.6, "upper_mark_eV": -1.7}, "Cl 3p": {"electrons_per_atom": 5.4, "centre_eV": -2.46, "lower_mark_eV": -4.5, "upper_mark_eV": -1.1}}, "shares_within_0.3_eV_of_the_valence_band_top_percent": {"Re 5d": 54, "Cl 3p": 44, "the rest": 2}, "shares_within_0.3_eV_of_the_conduction_band_bottom_percent": {"Re 5d": 74, "Cl 3p": 23, "the rest": 2}, "shares_of_the_highest_filled_state_percent": {"Re 5d": 52, "Cl 3p": 47, "the rest": 1}, "shares_of_the_lowest_empty_state_percent": {"Re 5d": 76, "Cl 3p": 21, "the rest": 3}}, "ground_state": {"method": "r²SCAN+rVV10", "program": "our DFT code", "energy_above_hull_meV_per_atom": 2, "magnetic_order": "antiferromagnetic"}, "notes_on_the_results": {"notes": ["The highest energy at which K 3p holds most of the states is −12.21 eV, and the next band begins 5.50 eV above that.", "The remaining notes are on the crystal's structure and ground state.", "The ground state's band edges weren't searched for again with spin–orbit coupling, so its gap with that may be too wide."]}, "run_times": {"this_property": ["Our DFT code, r²SCAN+rVV10 single point with density of states (32 atoms, 3×3×3 k-mesh, 294-point k-mesh for the density of states, spin-polarised): 8.1 min on 16 vCPUs (Intel Xeon)."]}}